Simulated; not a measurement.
{"formula": "CrIr2Pd", "space_group": "R-3m", "property": "plasma frequency and Fermi velocity", "method": {"name": "r²SCAN", "program": "The DFT code and BoltzTraP2 26.3.1", "known_error": "In our tests on 28 metals, its plasma frequencies missed the measured ones by 13% in the median and were mostly too high, most of all in the magnets Fe and FeSn, at 1.7 and 2.6 times the measured."}, "notes": ["BoltzTraP2 interpolated the bands from 3851 irreducible k-points. The sums over the Fermi surface are at 300 K, without spin–orbit coupling, averaged over magnetic domains. The plasma frequency is Drude's, unscreened. All electrons are taken to have one mean free path λ, which isn't calculated. Correlations that make electrons heavier are left out.", "These are the figures of the magnetic order that is given, and can change much with that order.", "The remaining notes are on the crystal's structure and ground state.", "r²SCAN puts the magnetic metals Cr, Fe and Co too low in energy beside many of their compounds, so one that has been made can seem unstable, most of all where that element is among its competing phases.", "r²SCAN can give a metal moments that are too large, or that the real one lacks, and can choose the wrong order."], "caution": "The crystal's structure or ground state is in some doubt; see the notes after the results.", "values": {"plasma_frequency_eV": 5.83, "rms_fermi_velocity_1e5_m_per_s": 4.69, "resistivity_times_mean_free_path_1e-16_ohm_m2": 7.78, "lowest_plasma_frequency_eV": 3.1, "highest_plasma_frequency_eV": 6.79, "resistivity_times_mean_free_path_along_best_axis_1e-16_ohm_m2": 5.99, "resistivity_times_mean_free_path_along_worst_axis_1e-16_ohm_m2": 19.2}, "structure": {"cell": {"a": 2.716, "c": 26.403}, "sites": [["Cr", "3a", 0, 0, 0], ["Ir", "6c", 0, 0, 0.2555], ["Pd", "3b", 0, 0, 0.5]], "relaxed_in": "r²SCAN", "starting_structure": "a calculated one from the Alexandria database"}, "ground_state": {"method": "r²SCAN", "program": "dft", "energy_above_hull_meV_per_atom": 109, "magnetic_order": "antiferromagnetic"}, "notes_on_the_results": {"notes": ["The plasma frequency is 6.79 eV in the ab plane and 3.10 along c, with a root mean square of 5.83. On their own k-mesh, these sums have 0.83 states per eV and atom at the Fermi level.", "The resistivity times λ is 5.99 × 10⁻¹⁶ Ω m² in the ab plane and 19.2 along c, with a harmonic mean of 7.78.", "The remaining notes are on the crystal's structure and ground state.", "In its magnetic order, a distortion strains the crystal by up to 0.8% and shifts atoms by up to 0.02 Å, which is averaged out in the structure that is given."]}, "run_times": {"this_property": ["r²SCAN single point with band energies, 15 runs (8 atoms, 2,700 k-points, spin-polarised): from 44 s to 71 s (both of those: bands at 550 k-points) on 16 vCPUs (AMD EPYC), summing to 14 min.", "BoltzTraP2, band interpolation and Boltzmann transport, 3 runs (8 atoms, 26 bands): from 12 s (180 irreducible k-points) to 21 s (1,334 irreducible k-points) on 4 vCPUs (AMD EPYC), summing to 45 s.", "BoltzTraP2, band interpolation and Boltzmann transport (8 atoms, 26 bands, 3,851 irreducible k-points): 72 s on 32 vCPUs (AMD EPYC).", "Together these used 4.4 vCPU-hours."]}}